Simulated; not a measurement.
{"formula": "Sr2HfSnO6", "space_group": "P2_1/c", "property": "relaxed structure and formation energy", "method": {"name": "r²SCAN", "program": "dft", "known_error": "On oxides and halides in our tests, it missed measured formation enthalpies by 0.07 eV per atom and volumes by 1% on average. Its competing phases and elements may have used any of our builds. Put on one zero, their energies agreed within 0.13 meV per atom in nine of ten, but about one magnetic run in fifty ended in another state."}, "notes": ["A learned potential took the relaxation's first steps, and DFT finished it. No distortion of lower symmetry was looked for, except any that an order of spins or orbitals brings, so the crystal may be unstable against one.", "The values with spin–orbit coupling rest on a further run, with no atom moved. All the others leave it out.", "The hull is built from a list of measured and predicted phases of these elements, in the same method. Most of those were relaxed by a learned potential and then loosely by DFT, which in a few left the potential's cell as it was.", "In our tests the cohesive energies of 22 transition metals missed by 0.4 eV per atom on average, and a compound carries its elements' errors in proportion.", "A label such as O1 counts that element's sites, in the structure's order.", "Through its 9 O, Sr shares faces with 1 Hf and 1 Sn, edges with 6 Sr, 3 Hf and 3 Sn, and corners with 6 Sr. Through its 6 O, Hf shares faces with 2 Sr, edges with 6 Sr, and corners with 6 Sn. Through its 6 O, Sn shares faces with 2 Sr, edges with 6 Sr, and corners with 6 Hf.", "The gap in r²SCAN is typically 20 to 30% too narrow, by our tests."], "caution": "Some of these results are doubtful; see the notes after them.", "structure": {"cell": {"a": 5.745, "b": 5.762, "c": 9.949, "beta": 125.24}, "sites": [["Sr", "4e", 0.2556, 0.0246, 0.7504], ["Hf", "2a", 0, 0, 0], ["Sn", "2d", 0.5, 0, 0.5], ["O", "4e", 0.1854, 0.0128, 0.2508], ["O", "4e", 0.2549, 0.7189, 0.0346], ["O", "4e", 0.3156, 0.2202, 0.0341]], "relaxed_in": "r²SCAN", "before_relaxation": {"source": "a calculated one from the Alexandria database", "space_group": "P2_1/c", "cell": {"a": 5.792, "b": 5.817, "c": 10.035, "beta": 125.23}, "sites": [["Sr", "4e", 0.256, 0.0255, 0.7503], ["Hf", "2a", 0, 0, 0], ["Sn", "2d", 0.5, 0, 0.5], ["O", "4e", 0.1829, 0.014, 0.2496], ["O", "4e", 0.2541, 0.7198, 0.0354], ["O", "4e", 0.3154, 0.2187, 0.0347]]}}, "values": {"formation_energy_eV_per_atom": -3.079, "energy_above_hull_meV_per_atom": 0, "cohesive_energy_eV_per_atom": 6.1, "band_gap_eV": 4.99, "gap_is_direct": false, "least_direct_gap_eV": 5.05, "density_g_per_cm3": 7.02, "volume_Å3_per_atom": 13.45, "magnetic_order": "none", "formation_energy_with_spin_orbit_eV_per_atom": -3.075, "band_gap_with_spin_orbit_eV": 5.0, "least_direct_gap_with_spin_orbit_eV": 5.05, "dimensions_of_bonding": 3, "is_polar": false, "nearest_neighbours_Å": {"Sn–O": 2.06, "Hf–O": 2.07, "Sr–O": 2.54}, "neighbours": {"Sr": "9 O at 2.54 to 3.12 Å [1 more O at 3.23 Å]", "Hf": "6 O at 2.07 Å [HfO₆ octahedron]", "Sn": "6 O at 2.06 Å [SnO₆ octahedron]", "O1": "1 Sn at 2.06 Å, 1 Hf at 2.07 Å (Sn–O–Hf 159°) and 3 Sr (1 at 2.54, 1 at 2.70 and 1 at 3.12 Å)", "O2": "1 Sn at 2.06 Å, 1 Hf at 2.07 Å (Sn–O–Hf 159°) and 3 Sr (1 at 2.56, 1 at 2.78 and 1 at 2.88 Å)", "O3": "1 Sn at 2.06 Å, 1 Hf at 2.07 Å (Sn–O–Hf 159°) and 3 Sr (1 at 2.56, 1 at 2.79 and 1 at 2.87 Å)"}, "shortest_distances_of_other_pairs_Å": {"Sr–Sn": 3.41, "Sr–Hf": 3.41}, "lowest_mixture_of_other_formulas": [{"formula": "Sr4Hf3SnO12", "space_group": "P-1", "share_of_atoms": 0.667, "formation_energy_eV_per_atom": -3.365, "structure_is_by_analogy": true}, {"formula": "SrSnO3", "space_group": "Pnma", "share_of_atoms": 0.333, "formation_energy_eV_per_atom": -2.482, "structure_is_from": "the Materials Project"}], "energy_above_that_mixture_meV_per_atom": -8}, "notes_on_the_results": {"notes": ["The formation energy is relative to fcc Sr (ferromagnetic in r²SCAN, unlike the real metal; the moments lower that metal by about 8 meV per Sr atom), hcp Hf, grey Sn and O₂ molecules.", "Learned potentials relaxed some other structures of this formula and put them higher, and DFT didn't calculate them, so one may still be lower. The nearest is in space group Fm-3m, and is estimated to lie about 30 meV per atom higher.", "The relaxed crystal is itself among the listed phases, one from Alexandria.", "No moments survive from a start with parallel spins.", "The band gap is indirect, from a point near k = (0.37, 0.34, −0.38) to Γ. The least direct gap lies at Γ. Here k is in the reciprocal axes of the conventional cell."]}, "run_times": {"relaxation_and_ground_state": ["The learned potential PET-MAD, first guess at the structure, which DFT may not use (20 atoms): 12 s on 4 vCPUs (AMD EPYC).", "r²SCAN single point, 2 runs (20 atoms): 11 s (24 k-points) and 18 s (36 k-points, spin-polarised) on 4 vCPUs (AMD EPYC).", "r²SCAN single point (20 atoms, 150 k-points): 12 s on 16 vCPUs (AMD EPYC).", "r²SCAN relaxation (20 atoms, 36 k-points, 3 steps): 11 s on 16 vCPUs (AMD EPYC).", "r²SCAN single point with band energies, 2 runs (20 atoms, 36 k-points): 8 s (bands at 30 k-points) and 11 s (bands at 96 k-points) on 16 vCPUs (AMD EPYC).", "r²SCAN single point with band energies (20 atoms, 36 k-points, bands at 25 k-points): 20 s on 4 vCPUs (AMD EPYC).", "r²SCAN+SOC single point with band energies (20 atoms, 24 k-points, bands at 13 k-points): 17 s on 16 vCPUs (AMD EPYC).", "Together these used 20 vCPU-minutes."]}}